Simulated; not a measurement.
{"formula": "ZrP2O7", "space_group": "Pnnm", "property": "point defect", "of": {"defect": "N on O's site", "site": ["O", "2c", 0, 0.5, 0]}, "method": {"name": "HSE06 supercell at one k-point, with the atoms held where r²SCAN left them after a search in PBEsol, and corrected for its size", "program": "VASP 6.6.1, with our DFT code for the band gap and the permittivities, and pydefect 0.10.1 for the correction"}, "notes": ["Each charge's spin was chosen at a k-point that splits degenerate levels, and in PBEsol unless another came close there, so a higher one may be the true one. Only the nearest neighbours are listed, so longer bonds may be left out.", "The remaining notes are on the crystal's structure and ground state.", "A real form can lie above another if it is made at high pressure or temperature. DFT can also misrank two forms, as r²SCAN puts rutile above anatase, and hcp Co above bcc.", "The gap in r²SCAN is typically 20 to 30% too narrow, by our tests."], "caution": "Some of these results are doubtful; see the notes after them.", "structure": {"cell": {"a": 6.797, "b": 8.482, "c": 5.442}, "sites": [["Zr", "2a", 0, 0, 0], ["P", "4g", 0.1889, 0.3932, 0], ["O", "2c", 0, 0.5, 0], ["O", "4g", 0.1189, 0.2242, 0], ["O", "8h", 0.198, 0.933, 0.2691]], "relaxed_in": "r²SCAN", "starting_structure": "a measured one from the Crystallography Open Database"}, "values": {"host_band_gap_eV": 6.07, "stable_charges": [1, 0, -1], "transition_levels": [{"charges": "+1/0", "above_valence_band_eV": 0.93, "below_conduction_band_eV": 5.14}, {"charges": "0/-1", "above_valence_band_eV": 2.12, "below_conduction_band_eV": 3.95}]}, "ground_state": {"method": "r²SCAN", "program": "our DFT code", "energy_above_hull_meV_per_atom": 19, "magnetic_order": "none"}, "notes_on_the_results": {"notes": ["The perfect crystal gains by a distortion that a defect or a carrier set off in another calculation, so it is probably unstable at 0 K, and these numbers are for the undistorted form.", "Charges from +1 to −1 were calculated, in a supercell of 80 atoms whose images lie 10.9 Å apart. There, at one mean-value k-point, away from Γ, VASP relaxed ten defect structures with PBEsol, and then, with r²SCAN, the best at each charge that the defect held. A relaxation stops, often at its first step in the second functional, once it is predicted to gain under 4 meV more in the first or 8 meV in the second, and that gain is counted. One that runs out of steps may have up to 50 meV left. The size correction (after Kumagai and Oba) uses a static permittivity of 7.8 to 8.3 by axis. Of three sites it is on the one that is lowest at a charge of −1, by 0.82 and 0.88 eV in PBEsol. Its other charges were started only there, and on another site its levels may differ.", "VASP then ran HSE06 on three of the defect's structures and on the perfect cell, with the atoms held. Those are the states that were stable in r²SCAN or might become so, and the hybrid hasn't tested any other charge. The valence-band top is the perfect cell's highest level, moved by r²SCAN's step from its k-point to the true top, and the gap of 6.1 eV is HSE06's by our DFT code.", "As the Fermi level rises through the gap, the defect's charge goes from +1 to 0, then −1. (+1/0) lies 0.93 eV above the valence-band top and 5.14 eV below the conduction-band bottom. (0/−1) lies 2.12 eV above the valence-band top and 3.95 eV below the conduction-band bottom.", "Counting from the valence-band top, the study from r²SCAN's energies, in the same gap, has (+1/0) at 1.08 eV; (0/−1) at 2.21 eV.", "At a charge of −1, it has 2 P at 1.53 Å, where O had 2 P at 1.57 Å. At a charge of 0, with one unpaired electron and 68% of the atoms' spin on one N, it has 2 P at 1.61 Å, where O had 2 P at 1.57 Å. At a charge of +1, with two unpaired electrons and 64% of the atoms' spin on one N, it has 2 P at 1.68 Å, where O had 2 P at 1.57 Å.", "At a charge of +1, HSE06 leaves a force of 0.8 eV/Å, net of any in the perfect cell, on an atom, so that state might gain up to some tenths of an eV by relaxing.", "HSE06 often makes so wide a gap too narrow, by a few tenths of an eV or, in the widest, by over 2 eV, so levels may lie further from one edge or both than is given, and one just inside the true gap may be missed.", "The remaining notes are on the crystal's structure and ground state.", "Its volume ends 6% larger than in the measured structure from which it began, which is beyond the usual error.", "The crystal lies 19 meV per atom above another structure of this formula, one built by analogy with a form of HfP₂O₇, in space group P2_1/c."], "on_the_method": {"known_error": "Only two deep acceptors' levels were checked, which were 0.06 and 0.13 eV deeper than measured."}}, "run_times": {"this_property": ["Our DFT code, r²SCAN single point (20 atoms, 36 k-points): 9 s on 4 vCPUs (Intel Xeon).", "Our DFT code, HSE06 single point with band energies (20 atoms, 24 k-points, bands at 3 k-points): 65 s on 16 vCPUs (Intel Xeon).", "Our DFT code, r²SCAN single point with band energies (20 atoms, 90 k-points, bands at 4 k-points): 20 s on 4 vCPUs (Intel Xeon).", "Our DFT code, r²SCAN DFPT Γ-point phonons, permittivity and Born charges with their ground state (20 atoms, 36 k-points, further k-points of its own for the field's response): 35 s on 16 vCPUs (AMD EPYC).", "pydefect, finite-size charge corrections, 12 runs: 2 to 3 s each on 4 vCPUs (AMD EPYC), summing to 29 s.", "Its runs, timed or not, include those on the perfect crystal, and the semilocal search for the defect's structures."]}}